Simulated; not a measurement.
{"material": "Ti(0001) on NaCl(001) (rock salt structure)", "family": "metal films on oxides and halides", "design": {"metal": "Ti(0001)", "substrate": "NaCl(001)"}, "interface": "Ti(0001) on NaCl(001) (rock salt structure)", "metal_structure": "hcp", "model": "A clean film on a clean face, at 0 K. It is strained to a common cell with at least six of its atoms to a layer, and never to a smaller one or a multiple of that, even where the two lattices match, so it usually meets the face at many different sites. The work of adhesion is the work to part them, or twice the metal's surface energy if that is less. The contact angle follows from it by the Young–Dupré equation.", "method": "r²SCAN+rVV10 with PAW at 450 eV, in the DFT code. The learned potential PET-MAD searched for the face's reconstruction and the film's placing, and DFT relaxed the lowest that it found, with the ceramic's lower half held and the film's outer layers rigid. There is no dipole correction. Each material's crystal and surface energy, and an insulator's band edges, were calculated once beforehand, and aren't among this design's timed runs.", "check_against_measurements": {"summary": "The work of adhesion was compared with published wetting, mostly read at second hand (Harding 1970, Ogino 1973, Li 1992, Gladkikh 2015, and others). Nearly all is of liquid drops, whose works were divided by 0.78, the median ratio of the liquids' measured tensions to the calculated surface energies. On 46 pairs, changes were 0.73 J/m² off, against 0.84 for predicting none, but changes of substrate alone were no better than predicting none, and Fe, Co and Ni on silica came out about 1 J/m² too low. So the least change is supported only for a change of metal. A single contact angle, fitted to all pairs, does better, at 0.60. Pairs that reacted in the laboratory were left out, though some are allowed here, such as Ti on MgO. The angle was not scored, and the height and the barrier are unchecked. Three pairs that were found later, on Y₂O₃ and BaTiO₃, were missed by 0.4 to 0.6 J/m², and leave those figures nearly as they are. Only 16 of the listed crystals were compared, so the rest are unchecked, as are films of Sb, Bi and compounds.", "properties": {"work of adhesion": {"bar": "missed, with an error in a change of 0.73 J/m² where at most 0.45 was allowed, and 73% of signs right where 80% were needed", "least_change_taken_as_resolved": "0.8 J/m²"}}, "failed": {"a work of adhesion's change between two substrates": "an error in a change of 0.68 J/m², against a bar of 0.45 and 0.60 for predicting no change"}}, "work_of_adhesion_J_per_m2": 0.63, "work_to_part_J_per_m2": 0.63, "work_to_part_before_sides_relax_J_per_m2": 0.92, "work_to_part_by_PET_MAD_J_per_m2": 0.42, "given_back_as_sides_relax_J_per_m2": {"film": 0.14, "ceramic": 0.15}, "contact_angle_degrees": 137, "metal_surface_energy_J_per_m2": 2.4, "ceramic_surface_energy_mean_of_both_faces_J_per_m2": 0.27, "first_layer_above_highest_ceramic_atom_angstrom": 1.97, "first_layer_to_nearest_ceramic_atom": {"Ti–Na": {"least_angstrom": 3.21, "mean_angstrom": 3.41, "film_atoms": 15, "film_atoms_near_the_least": 12, "near_means_within_angstrom": 0.35}, "Ti–Cl": {"least_angstrom": 2.62, "mean_angstrom": 3.27, "film_atoms": 15, "film_atoms_near_the_least": 8, "near_means_within_angstrom": 0.35}}, "in_the_top_angstrom_of_a_cell_of_the_bare_face": "1 Cl and 1 Na", "area_angstrom2": 108.5, "film_principal_strains": [0.0061, -0.0319], "angle_as_laid_between_film_shortest_in_plane_bond_and_face_shortest_repeat_degrees": 5.2, "k_mesh": [3, 2, 1], "electron_barrier_with_HSE06_edges_eV": 1.54, "ceramic_HSE06_gap_on_its_mesh_eV": 6.65, "barrier_range_over_the_middle_atoms_eV": 0.49, "barrier_definition": "The bulk's HSE06 conduction edge, lined up on the electrostatic potential at the slab's middle atoms, less the slab's r²SCAN+rVV10 Fermi level. The range is the span of those atoms' line-ups. That span is between single sites of a thin, relaxed slab, and isn't the mean's error. In 173 test designs the innermost atoms alone moved the mean by at most about 0.25 eV.", "bulk_HSE06_and_r2SCAN_edges_seconds_on_16_CPUs": 3, "structure_relaxed_by_PET_MAD": {"cell_angstrom": [[3.937, 7.873, 0.0], [-11.81, 3.937, 0.0], [0.0, 0.0, 26.724]], "elements": ["Na", "Na", "Na", "Na", "Na", "Na", "Na", "Cl", "Cl", "Cl", "Cl", "Cl", "Cl", "Cl", "Na", "Na", "Na", "Na", "Na", "Na", "Na", "Cl", "Cl", "Cl", "Cl", "Cl", "Cl", "Cl", "Na", "Na", "Na", "Na", "Na", "Na", "Na", "Cl", "Cl", "Cl", "Cl", "Cl", "Cl", "Cl", "Ti", "Ti", "Ti", "Ti", "Ti", "Ti", "Ti", "Ti", "Ti", "Ti", "Ti", "Ti", "Ti", "Ti", "Ti", "Ti", "Ti", "Ti", "Ti", "Ti", "Ti", "Ti", "Ti", "Ti", "Ti", "Ti", "Ti", "Ti", "Ti", "Ti", "Ti", "Ti", "Ti", "Ti", "Ti", "Ti", "Ti", "Ti", "Ti", "Ti", "Ti", "Ti", "Ti", "Ti", "Ti", "Ti", "Ti", "Ti", "Ti", "Ti", "Ti", "Ti", "Ti", "Ti", "Ti", "Ti", "Ti", "Ti", "Ti", "Ti"], "positions_angstrom": [[-5.903, 5.905, 5.595], [-5.903, 9.842, 5.595], [-1.966, 5.905, 5.595], [-5.903, 1.969, 5.595], [-9.84, 5.905, 5.595], [1.97, 5.905, 5.595], [-1.966, 1.969, 5.595], [-7.872, 3.937, 5.5], [-7.872, 7.873, 5.5], [-3.935, 3.937, 5.5], [-3.935, 7.873, 5.5], [-11.808, 3.937, 5.5], [0.001, 3.937, 5.5], [0.001, 7.873, 5.5], [-7.873, 3.937, 8.342], [-7.873, 7.873, 8.342], [-3.937, 3.937, 8.342], [-3.937, 7.873, 8.342], [0.0, 0.0, 8.342], [-0.0, 3.937, 8.342], [-0.0, 7.873, 8.342], [-5.905, 5.905, 8.342], [-5.905, 9.842, 8.342], [-1.968, 5.905, 8.342], [-5.905, 1.968, 8.342], [-9.842, 5.905, 8.342], [1.968, 5.905, 8.342], [-1.968, 1.968, 8.342], [-5.958, 6.135, 11.069], [-5.68, 9.767, 11.243], [-1.906, 5.734, 11.148], [-5.912, 2.047, 11.183], [-9.653, 6.005, 11.16], [1.742, 5.72, 11.32], [-2.293, 2.009, 11.207], [-7.803, 4.058, 11.139], [-7.851, 8.096, 11.066], [-4.093, 4.119, 11.182], [-3.742, 7.825, 11.154], [-11.734, 3.689, 12.221], [-0.093, 3.576, 11.146], [-0.097, 7.822, 11.109], [-3.426, 7.555, 13.777], [-1.928, 10.203, 14.526], [-4.828, 9.823, 14.482], [-7.737, 9.604, 14.108], [-0.528, 12.593, 13.808], [-3.581, 12.293, 13.776], [-6.32, 12.249, 14.25], [-9.376, 12.001, 14.213], [-12.124, 11.818, 13.746], [-2.146, 14.946, 14.39], [-5.13, 14.789, 14.341], [-8.002, 15.019, 13.825], [-10.774, 14.352, 14.423], [-6.708, 17.4, 14.542], [-9.59, 17.286, 14.48], [-2.028, 8.265, 16.342], [-0.534, 11.096, 16.577], [-3.574, 10.823, 16.586], [-6.475, 10.551, 16.494], [0.47, 13.731, 16.381], [-2.239, 13.234, 16.364], [-5.018, 13.16, 16.492], [-8.008, 13.039, 16.302], [-10.961, 12.575, 16.421], [-4.815, 8.179, 16.571], [-3.793, 15.828, 16.453], [-6.68, 15.476, 16.491], [-9.499, 15.298, 16.505], [-9.188, 10.351, 16.538], [-8.247, 17.955, 16.663], [-3.243, 7.519, 18.911], [-1.931, 10.144, 18.911], [-4.817, 9.881, 18.911], [-7.704, 9.619, 18.911], [-0.618, 12.768, 18.911], [-3.505, 12.506, 18.911], [-6.392, 12.243, 18.911], [-9.279, 11.981, 18.911], [-12.166, 11.718, 18.911], [-2.193, 15.13, 18.911], [-5.08, 14.868, 18.911], [-7.967, 14.605, 18.911], [-10.854, 14.343, 18.911], [-6.654, 17.23, 18.911], [-9.541, 16.967, 18.911], [-1.843, 8.482, 21.224], [-0.531, 11.106, 21.224], [-3.418, 10.844, 21.224], [-6.305, 10.581, 21.224], [0.781, 13.73, 21.224], [-2.106, 13.468, 21.224], [-4.992, 13.205, 21.224], [-7.879, 12.943, 21.224], [-10.766, 12.681, 21.224], [-4.73, 8.219, 21.224], [-3.68, 15.83, 21.224], [-6.567, 15.567, 21.224], [-9.454, 15.305, 21.224], [-9.191, 10.319, 21.224], [-8.142, 17.929, 21.224]]}, "structure_relaxed_by_DFT": {"cell_angstrom": [[3.937, 7.873, 0.0], [-11.81, 3.937, 0.0], [0.0, 0.0, 26.724]], "elements": ["Na", "Na", "Na", "Na", "Na", "Na", "Na", "Cl", "Cl", "Cl", "Cl", "Cl", "Cl", "Cl", "Na", "Na", "Na", "Na", "Na", "Na", "Na", "Cl", "Cl", "Cl", "Cl", "Cl", "Cl", "Cl", "Na", "Na", "Na", "Na", "Na", "Na", "Na", "Cl", "Cl", "Cl", "Cl", "Cl", "Cl", "Cl", "Ti", "Ti", "Ti", "Ti", "Ti", "Ti", "Ti", "Ti", "Ti", "Ti", "Ti", "Ti", "Ti", "Ti", "Ti", "Ti", "Ti", "Ti", "Ti", "Ti", "Ti", "Ti", "Ti", "Ti", "Ti", "Ti", "Ti", "Ti", "Ti", "Ti", "Ti", "Ti", "Ti", "Ti", "Ti", "Ti", "Ti", "Ti", "Ti", "Ti", "Ti", "Ti", "Ti", "Ti", "Ti", "Ti", "Ti", "Ti", "Ti", "Ti", "Ti", "Ti", "Ti", "Ti", "Ti", "Ti", "Ti", "Ti", "Ti", "Ti"], "positions_angstrom": [[-5.903, 5.905, 5.595], [-5.903, 9.842, 5.595], [-1.966, 5.905, 5.595], [-5.903, 1.969, 5.595], [-9.84, 5.905, 5.595], [1.97, 5.905, 5.595], [-1.966, 1.969, 5.595], [-7.872, 3.937, 5.5], [-7.872, 7.873, 5.5], [-3.935, 3.937, 5.5], [-3.935, 7.873, 5.5], [-11.808, 3.937, 5.5], [0.001, 3.937, 5.5], [0.001, 7.873, 5.5], [-7.873, 3.937, 8.342], [-7.873, 7.873, 8.342], [-3.937, 3.937, 8.342], [-3.937, 7.873, 8.342], [0.0, 0.0, 8.342], [0.0, 3.937, 8.342], [0.0, 7.873, 8.342], [-5.905, 5.905, 8.342], [-5.905, 9.842, 8.342], [-1.968, 5.905, 8.342], [-5.905, 1.968, 8.342], [-9.842, 5.905, 8.342], [1.968, 5.905, 8.342], [-1.968, 1.968, 8.342], [-5.956, 6.165, 11.084], [-5.667, 9.824, 11.231], [-1.945, 5.699, 11.171], [-5.919, 2.041, 11.218], [-9.642, 6.014, 11.173], [1.745, 5.738, 11.292], [-2.309, 1.962, 11.214], [-7.789, 4.071, 11.118], [-7.837, 8.145, 11.053], [-4.133, 4.108, 11.137], [-3.753, 7.814, 11.141], [-11.78, 3.72, 12.163], [-0.113, 3.547, 11.138], [-0.128, 7.77, 11.114], [-3.392, 7.579, 13.765], [-1.936, 10.082, 14.438], [-4.864, 9.841, 14.386], [-7.769, 9.503, 13.967], [-0.662, 12.573, 13.824], [-3.551, 12.279, 13.773], [-6.319, 12.209, 14.209], [-9.433, 11.944, 14.217], [-12.204, 11.745, 13.747], [-2.177, 15.019, 14.36], [-5.154, 14.778, 14.305], [-8.007, 14.918, 13.741], [-10.803, 14.313, 14.348], [-6.732, 17.298, 14.43], [-9.618, 17.079, 14.424], [-2.007, 8.285, 16.367], [-0.519, 11.184, 16.458], [-3.582, 10.865, 16.473], [-6.515, 10.512, 16.376], [0.482, 13.733, 16.366], [-2.257, 13.276, 16.342], [-5.004, 13.139, 16.418], [-7.989, 13.037, 16.268], [-11.021, 12.61, 16.372], [-4.741, 8.21, 16.48], [-3.805, 15.874, 16.393], [-6.732, 15.484, 16.407], [-9.469, 15.281, 16.45], [-9.198, 10.306, 16.443], [-8.228, 18.015, 16.503], [-3.205, 7.525, 18.832], [-1.893, 10.149, 18.832], [-4.78, 9.887, 18.832], [-7.667, 9.624, 18.832], [-0.581, 12.774, 18.832], [-3.468, 12.511, 18.832], [-6.354, 12.249, 18.832], [-9.241, 11.986, 18.832], [-12.128, 11.724, 18.832], [-2.156, 15.136, 18.832], [-5.042, 14.873, 18.832], [-7.929, 14.611, 18.832], [-10.816, 14.348, 18.832], [-6.617, 17.235, 18.832], [-9.504, 16.973, 18.832], [-1.806, 8.487, 21.145], [-0.493, 11.112, 21.145], [-3.38, 10.849, 21.145], [-6.267, 10.587, 21.145], [0.819, 13.736, 21.145], [-2.068, 13.474, 21.145], [-4.955, 13.211, 21.145], [-7.842, 12.949, 21.145], [-10.728, 12.686, 21.145], [-4.692, 8.225, 21.145], [-3.643, 15.836, 21.145], [-6.529, 15.573, 21.145], [-9.416, 15.311, 21.145], [-9.154, 10.324, 21.145], [-8.104, 17.935, 21.145]]}, "notes_on_the_results": {"warnings": ["The ceramic's top, from which the height is taken, is at its highest Cl, and 0.98 Å above the bare face's. Of the atoms in its outer 1 Å, 1 of 7 Cl has risen by 0.98 Å, 4 of 7 Na have risen by 0.12 to 0.20 Å and 1 of 7 Cl has sunk by 0.13 Å. The rest have kept their heights within 0.1 Å.", "The ceramic itself would cleave for less than the work of adhesion, at 0.54 J/m²."]}, "run_times": ["search of a film's placings with PET-MAD (102 atoms): 81 s on 16 vCPUs (AMD EPYC).", "r²SCAN+rVV10 relaxation of a slab, 5 runs (42 to 102 atoms): 47 to 322 s each on 16 vCPUs (AMD EPYC, Intel Xeon).", "r²SCAN+rVV10 levels of a slab (102 atoms): 53 s on 16 vCPUs (AMD EPYC)."]}